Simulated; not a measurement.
{"formula": "SbTeCl", "space_group": "P3m1", "property": "relaxed structure and formation energy", "method": {"name": "r²SCAN+rVV10", "program": "dft", "known_error": "On layered crystals in our tests, it missed measured formation enthalpies by 0.08 eV per atom and volumes by 1.9% on average. Its competing phases and elements may have used any of our builds. Put on one zero, their energies agreed within 0.13 meV per atom in nine of ten, but about one magnetic run in fifty ended in another state."}, "notes": ["A learned potential took the relaxation's first steps, and DFT finished it. No distortion of lower symmetry was looked for, except any that an order of spins or orbitals brings, so the crystal may be unstable against one.", "The values with spin–orbit coupling rest on a further run, with no atom moved. All the others leave it out.", "The hull is built from a list of measured and predicted phases of these elements, in the same method. Most of those were relaxed by a learned potential and then loosely by DFT, which in a few left the potential's cell as it was.", "The formation energy is relative to rhombohedral Sb, trigonal Te and Cl₂ molecules.", "The gap in r²SCAN+rVV10 is typically 20 to 30% too narrow, by our tests.", "With spin–orbit coupling a gap in r²SCAN+rVV10 is usually too narrow, so it needn't be nearer the real one than the gap without."], "structure": {"cell": {"a": 4.148, "c": 6.27}, "sites": [["Sb", "1a", 0, 0, 0], ["Te", "1b", "1/3", "2/3", 0.2738], ["Cl", "1c", "2/3", "1/3", 0.7315]], "relaxed_in": "r²SCAN+rVV10", "before_relaxation": {"source": "a calculated one, made by putting other elements into a structure from the Materials Project or the Crystallography Open Database and relaxing it with the learned potential PET-OMat", "space_group": "P3m1", "cell": {"a": 4.218, "c": 6.802}, "sites": [["Sb", "1a", 0, 0, 0], ["Te", "1b", "1/3", "2/3", 0.2519], ["Cl", "1c", "2/3", "1/3", 0.7622]]}}, "values": {"formation_energy_eV_per_atom": -0.555, "energy_above_hull_meV_per_atom": 4, "cohesive_energy_eV_per_atom": 2.76, "band_gap_eV": 1.2, "gap_is_direct": true, "least_direct_gap_eV": 1.2, "density_g_per_cm3": 5.06, "volume_Å3_per_atom": 31.14, "magnetic_order": "none", "formation_energy_with_spin_orbit_eV_per_atom": -0.546, "band_gap_with_spin_orbit_eV": 0.95, "least_direct_gap_with_spin_orbit_eV": 0.98, "dimensions_of_bonding": 2, "is_polar": true, "nearest_neighbours_Å": {"Sb–Cl": 2.93, "Sb–Te": 2.95}, "neighbours": {"Sb": "3 Cl at 2.93 Å and 3 Te at 2.95 Å", "Te": "3 Sb at 2.95 Å", "Cl": "3 Sb at 2.93 Å"}, "lowest_mixture_of_other_formulas": [{"formula": "Sb2Te3", "space_group": "R-3m", "share_of_atoms": 0.556, "formation_energy_eV_per_atom": -0.128, "structure_is_from": "the Materials Project"}, {"formula": "SbCl3", "space_group": "Pnma", "share_of_atoms": 0.444, "formation_energy_eV_per_atom": -1.099, "structure_is_from": "the Materials Project"}], "energy_above_that_mixture_meV_per_atom": 4}, "notes_on_the_results": {"notes": ["Through its 3 Te and 3 Cl, Sb shares edges with 6 Sb.", "The strongest bonds, judged by their lengths, form layers, and the shortest contact between those is Te–Cl at 3.74 Å.", "Another structure of this formula, one built by analogy with a form of BiTeCl, in space group P6_3mc, is level with the crystal, and has nearly the same volume.", "The relaxed crystal is itself among the listed phases, one from OQMD.", "No moments survive from a start with parallel spins.", "The band gap is direct, at A."]}, "run_times": {"relaxation_and_ground_state": ["r²SCAN+rVV10 single point, 2 runs (3 atoms): 3 s (72 k-points) and 4 s (144 k-points, spin-polarised) on 4 vCPUs.", "r²SCAN+rVV10 relaxation (3 atoms, 144 k-points, 7 steps): 7 s on 4 vCPUs (Intel Xeon 6975P-C).", "r²SCAN+rVV10 relaxation (3 atoms, 450 k-points, 5 steps): 16 s on 16 vCPUs (Intel Xeon).", "r²SCAN+rVV10 single point with band energies, 2 runs (3 atoms, 144 k-points): 5 s (bands at 15 k-points) and 6 s (bands at 103 k-points) on 4 vCPUs.", "r²SCAN+rVV10+SOC single point with band energies, 2 runs (3 atoms, 72 k-points): 6 s (bands at 8 k-points) and 8 s (with a search for the band edges over many further k-points) on 4 vCPUs (Intel Xeon).", "Together these used 6.9 vCPU-minutes."]}}